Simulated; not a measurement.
{"formula": "Cu4AgSb", "space_group": "F-43m", "property": "plasma frequency and Fermi velocity", "method": {"name": "r²SCAN", "program": "The DFT code and BoltzTraP2 26.3.1", "known_error": "In our tests on 28 metals, its plasma frequencies missed the measured ones by 13% in the median and were mostly too high, most of all in the magnets Fe and FeSn, at 1.7 and 2.6 times the measured."}, "notes": ["BoltzTraP2 interpolated the bands from 220 irreducible k-points. The sums over the Fermi surface are at 300 K, without spin–orbit coupling. The plasma frequency is Drude's, unscreened. All electrons are taken to have one mean free path λ, which isn't calculated. Correlations that make electrons heavier are left out."], "structure": {"cell": {"a": 7.013}, "sites": [["Cu", "16e", 0.6255, 0.6255, 0.6255], ["Ag", "4a", 0, 0, 0], ["Sb", "4c", 0.25, 0.25, 0.25]], "relaxed_in": "r²SCAN", "starting_structure": "a calculated one from the Alexandria database"}, "values": {"plasma_frequency_eV": 4.4, "rms_fermi_velocity_1e5_m_per_s": 8.89, "resistivity_times_mean_free_path_1e-16_ohm_m2": 23.1}, "ground_state": {"method": "r²SCAN", "program": "dft", "energy_above_hull_meV_per_atom": 74, "magnetic_order": "none"}, "notes_on_the_results": {"notes": ["On their own k-mesh, these sums have 0.13 states per eV and atom at the Fermi level."]}, "run_times": {"this_property": ["r²SCAN single point with band energies, 5 runs (6 atoms, 8×8×8 k-mesh): from 8 s (bands at 45 k-points) to 44 s (bands at 320 k-points) on 4 vCPUs, summing to 1.9 min.", "BoltzTraP2, band interpolation and Boltzmann transport, 3 runs (6 atoms, 3 bands): from 6 s (84 irreducible k-points) to 15 s (45 irreducible k-points) on 4 vCPUs (Intel Xeon), summing to 29 s.", "Together these used 9.5 vCPU-minutes."]}}